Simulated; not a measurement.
{"formula": "BiFeO3", "space_group": "R3c", "property": "relaxed structure and ground state", "method": {"name": "r²SCANh", "program": "dft", "in_general": "The crystal is relaxed with density functional theory in a plane-wave PAW code, using r²SCANh, a hybrid of r²SCAN with a tenth of exact exchange, with spin. DFT starts from a learned potential's guess (PET-MAD or PET-OMat) where that lies near the starting structure, and from the starting structure too where the guess goes far. A few collinear magnetic orders are tried wherever a moment survives, and the relaxation keeps the starting symmetry unless such an order lowers it. All this is at 0 K, for perfectly ordered crystals, without zero-point energy, spin–orbit coupling, a Hubbard U or long-range dispersion forces. Here r²SCAN relaxes each crystal first and searches its magnetic orders. r²SCANh then relaxes it again on a coarser k-mesh, and its energy is corrected to the usual mesh by the change that r²SCAN shows between the two. That leaves an error of about 2 meV per atom in an insulator, and up to 20 in a metal. Where both functionals give a crystal no moments and a gap of over 0.15 eV, and r²SCAN shows that the coarser mesh displaces its structure, that is corrected in the same way.", "caveats": ["Spin–orbit coupling, which is left out, may narrow this gap. In our tests on 266 insulators with bismuth, pooled over methods from PBE and r²SCAN to hybrids and G₀W₀, it took 0.45 eV off the gap in the median, and up to 1.7."]}, "values": {"volume_Å3_per_atom": 12.42, "density_g_per_cm3": 8.37, "formation_energy_eV_per_atom": -1.527, "band_gap_eV": 3.17, "least_direct_gap_eV": 3.27, "magnetic_order": "antiferromagnetic", "net_spin_moment_μB_per_formula_unit": 0.0, "largest_atomic_spin_moment_μB": 3.88}, "structure": {"cell": {"a": 5.568, "c": 13.874}, "sites": [["Bi", "6a", 0, 0, 0], ["Fe", "6a", 0, 0, 0.2202], ["O", "18b", 0.1129, 0.3518, 0.2835]], "relaxed_in": "r²SCANh", "starting_structure": "a measured one from the Crystallography Open Database", "before_relaxation": {"space_group": "R3c", "cell": {"a": 5.579, "c": 13.869}, "sites": [["Bi", "6a", 0, 0, 0], ["Fe", "6a", 0, 0, 0.2202], ["O", "18b", 0.1136, 0.3514, 0.2852]]}}, "measured": ["Measured at 298 K: a = 5.579 Å and c = 13.869 Å (Palewicz et al., Acta Crystallographica B, 2007; COD 2102909). The relaxed volume is 0.4% smaller. In the measured cell, the relaxed fractional coordinates put every atom within 0.02 Å of its measured place."], "notes_on_the_results": {"notes": ["Relaxed BiFeO₃: space group R3c, 10 atoms in the primitive cell, 12.42 Å³ per atom, 8.37 g/cm³", "Neighbours: Bi has 6 O (3 at 2.25 and 3 at 2.53 Å). Fe has 6 O (3 at 1.94 and 3 at 2.12 Å) [FeO₆ octahedron, angles 79 to 101°]. O has 2 Fe at 1.94 and 2.12 Å and 2 Bi at 2.25 and 2.53 Å. The shortest Bi–Fe distance is 3.05 Å, Bi–Bi 3.96 Å and Fe–Fe 3.96 Å.", "Formation energy: −1.527 eV per atom, from rhombohedral Bi (space group R-3m), ferromagnetic bcc Fe (space group Im-3m) and O₂ molecules.", "Magnetism: antiferromagnetic, with no net moment. Spins are opposed in all of the Fe–Fe pairs at 3.96 Å and in none at 5.57 Å. The spins form alternating (001) layers, 2.3 Å apart. The pairs that O bridges at over 140° are Fe–O–Fe at 3.96 Å (155°), all opposed. The moments within atomic spheres, whose radii are about 0.4 of each atom's shortest bond and so grow with it, are Fe ±3.88, O ±0.07 μB. r²SCAN searched the magnetic orders from seven collinear starts, and its best with opposed spins was then relaxed in r²SCANh, as were parallel spins. In r²SCANh it lies 219 meV per Fe below them. In r²SCAN itself, the best order with opposed spins lies 280 meV per Fe below parallel spins.", "r²SCAN had relaxed the crystal to 12.45 Å³ per atom.", "Band gap (r²SCANh): 3.17 eV, indirect, from a point near k = (0, 0.25, 0.5) to the zone-boundary point k = (0, 0, 1.5). The least direct gap is 3.27 eV, at the zone-boundary point k = (0, 0, 1.5). Spin–orbit coupling, which is left out, may narrow this gap. In our tests on 266 insulators with bismuth, pooled over methods from PBE and r²SCAN to hybrids and G₀W₀, it took 0.45 eV off the gap in the median, and up to 1.7. On this structure r²SCAN's gap is 1.92 eV, and direct. Here k is in the reciprocal axes of the conventional cell."]}, "run_times": {"this_calculation": ["r²SCAN single point, 11 runs: from 5 s (10 atoms, 98 k-points, light settings) to 26 s (10 atoms, 400 k-points, spin-polarised) on 4 vCPUs (Intel Xeon), summing to 2.4 min.", "r²SCAN single point, 5 runs (spin-polarised): from 6 s to 32 s (both of those: 20 atoms, 64 k-points, light settings) on 16 vCPUs, summing to 81 s.", "r²SCAN relaxation (10 atoms, 196 k-points, spin-polarised, 8 steps): 12 s on 16 vCPUs (Intel Xeon).", "r²SCAN relaxation (10 atoms, 4×4×4 k-mesh, spin-polarised, 7 steps): 19 s on 4 vCPUs (Intel Xeon).", "r²SCANh single point, 2 runs (10 atoms, 50 k-points, spin-polarised): 23 to 45 s each on 16 vCPUs (Intel Xeon).", "PBEsol+U single point, 2 runs (10 atoms, spin-polarised): 4 s (3×3×3 k-mesh) and 4 s (25 k-points) on 4 vCPUs (Intel Xeon).", "r²SCANh single point, 2 runs (10 atoms, 50 k-points, spin-polarised): 36 to 43 s each on 16 vCPUs (Intel Xeon).", "r²SCANh relaxation, 2 runs (10 atoms, 50 k-points, spin-polarised): 75 s (5 steps) and 78 s (6 steps) on 16 vCPUs (AMD EPYC).", "r²SCAN single point with band energies, 3 runs (10 atoms, 7×7×7 k-mesh, spin-polarised): from 9 s (bands at 31 k-points) to 23 s (bands at 89 k-points) on 16 vCPUs, summing to 43 s.", "r²SCANh single point with band energies (10 atoms, 4×4×4 k-mesh, bands at 1 k-point, spin-polarised): 42 s on 16 vCPUs (AMD EPYC).", "Together these used 2.3 vCPU-hours."]}}